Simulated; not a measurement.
{"material": "amorphous Sn₁₅Ge₁₂Se₇₃", "family": "infrared chalcogenide glasses", "design": {"base": "Se", "second": "Ge", "second_percent": 12, "third": "Sn", "third_percent": 15, "fourth": null, "fourth_percent": 0}, "nominal_atomic_percent": {"Ge": 12.0, "Se": 73.0, "Sn": 15.0}, "method": "One cell of this glass, which learned potentials quenched from the melt and DFT then relaxed. One cell's values scatter about the glass's. The melts were cooled under a load, which was chosen to bring six trial glasses near their measured densities. So fast a quench leaves more disorder than a real glass has, and the composition may really crystallise or unmix. VASP then calculated the cells in r²SCAN+rVV10 at one k-point, without spin. A cell counts as relaxed if no force is over 0.15 eV/Å. A learned potential proposes how the ions follow a strain or a field, and directions in which it slides are pinned. That can leave one cell's modulus a fifth too high. The moduli are Voigt's averages, an upper bound. Neighbours are counted within 0.4 Å of the sum of their covalent radii but not across four-membered rings, and their means are over the atoms. The mean bond length averages each kind of bond's median. The formation energy is from the elements' crystals and molecules, whose runs had their own cutoff and k-meshes, with no correction. The electrons' responses are plain r²SCAN's. The spectrum is of independent electrons on a finer mesh, with the empty bands raised by HSE06's shift. Tauc's line is fitted where α is 100,000 to 400,000 per cm. The index is at 1550 nm, from that spectrum alone. The index leaves out the defects' absorption, below the Tauc gap or under 0.25 eV in r²SCAN. A nearly gapless cell's index can be a fifth from the others'.", "check_against_measurements": {"summary": "Against measurements on chalcogenide films and glasses, this method's mean error, and its root-mean-square error in a change, were: density 3% low and 4% (32 cases, and 1 with no value); Young's modulus 14% low and 20% (32 cases); index 7% high and 11% (18 cases); dielectric constant κ 4% high and 24% (8 cases, and 2 with no value); Tauc gap 22% low and 29% (27 cases). Over amorphous materials of all sorts, they were 1% high and 2% for 50 bond lengths, and 1% high and 13% for 53 coordination numbers. Between like materials the Tauc gap did no better than predicting no change. There were too few cases to judge dielectric constant κ. No formation energy or thermal conductivity was compared.", "properties": {"density": {"bar": "met", "least_change_taken_as_resolved": "10%"}, "Young's modulus": {"bar": "missed, with an error in a change of 20%, against a bar of 13% and 44% for predicting no change", "least_change_taken_as_resolved": "22%"}, "refractive index": {"bar": "missed, with an error in a change of 11%, against a bar of 3.5% and 22% for predicting no change", "least_change_taken_as_resolved": "13%"}, "mean bond length": {"bar": "missed, with an error in a change of 2.7% among films, against a bar of 2% and 22% for predicting no change", "least_change_taken_as_resolved": "4%"}, "mean coordination number": {"bar": "missed, with an error in a change of 13% (15% among films), against a bar of 10% and 69% for predicting no change", "least_change_taken_as_resolved": "17%"}}, "failed": {"Tauc gap, between like materials": "an error in a change of 29%, against a bar of 9% and 24% for predicting no change"}}, "atoms_in_the_cell": {"Ge": 12, "Se": 73, "Sn": 15}, "density_g_per_cm3": 4.594, "youngs_modulus_gpa": 18.741, "mean_coordination": 2.64, "mean_bond_length_angstrom": 2.48, "formation_energy_ev_per_atom": -0.181, "static_dielectric_constant": 12.141, "refractive_index": 2.792, "tauc_gap_ev": 1.163, "bulk_modulus_gpa": 13.57, "shear_modulus_gpa": 7.38, "electronic_dielectric_constant": 7.464, "hse06_gap_between_levels_at_gamma_ev": 1.202, "failures": [], "structure_from_the_learned_potential": {"cubic_cell_side_angstrom": 14.49, "positions_angstrom": {"Ge": [[3.232, 10.69, 1.046], [5.038, 7.401, 6.887], [4.489, 6.031, 11.555], [12.083, 2.256, 0.519], [6.699, 9.336, 14.138], [3.887, 3.015, 2.571], [11.052, 3.36, 11.728], [11.872, 12.991, 1.526], [12.132, 6.117, 5.841], [6.505, 0.919, 8.158], [10.287, 3.177, 2.792], [13.85, 7.841, 12.319]], "Se": [[13.817, 6.951, 14.443], [7.204, 14.387, 6.145], [7.165, 7.121, 13.379], [6.107, 7.754, 11.266], [11.359, 11.818, 11.685], [6.983, 10.789, 6.802], [1.029, 0.106, 7.744], [11.658, 12.571, 3.9], [9.648, 5.092, 12.183], [11.578, 4.096, 9.428], [0.741, 9.787, 12.166], [5.139, 4.295, 1.101], [6.519, 13.593, 13.816], [6.302, 1.288, 0.223], [6.634, 14.028, 10.088], [13.354, 11.267, 0.912], [10.695, 8.78, 0.064], [2.271, 10.753, 6.299], [2.718, 6.826, 6.625], [9.923, 1.765, 4.654], [0.576, 13.237, 3.702], [1.184, 5.535, 2.941], [10.477, 10.652, 7.37], [9.647, 12.932, 0.763], [8.268, 2.537, 8.341], [4.907, 7.06, 3.256], [4.426, 11.694, 2.812], [8.964, 11.128, 5.549], [0.171, 13.823, 11.947], [3.732, 0.529, 4.915], [9.72, 2.213, 0.687], [13.307, 3.998, 5.704], [1.351, 9.62, 3.749], [9.219, 9.213, 8.688], [10.627, 1.046, 11.635], [0.238, 6.238, 10.792], [5.064, 8.964, 8.634], [0.1, 11.684, 6.569], [1.018, 2.177, 8.916], [7.583, 10.774, 12.446], [1.476, 9.129, 1.395], [8.601, 12.958, 9.32], [13.333, 7.614, 7.22], [4.001, 11.119, 11.419], [5.954, 4.08, 11.594], [9.798, 5.904, 6.504], [14.485, 0.983, 4.332], [7.248, 10.016, 1.846], [13.25, 0.231, 0.626], [9.831, 6.87, 8.627], [6.463, 5.501, 7.197], [5.69, 12.631, 5.977], [13.817, 11.086, 8.722], [2.598, 1.48, 1.232], [5.823, 8.515, 4.922], [11.763, 8.363, 11.283], [5.407, 1.855, 3.96], [12.051, 0.387, 7.685], [2.22, 3.978, 13.015], [12.973, 3.512, 13.158], [4.405, 1.974, 8.031], [2.345, 3.904, 4.174], [3.176, 5.606, 9.623], [3.014, 6.141, 13.403], [4.349, 9.443, 13.846], [12.568, 3.715, 2.346], [3.596, 0.839, 11.659], [12.306, 7.107, 3.685], [2.219, 12.628, 0.054], [10.665, 8.807, 4.208], [3.309, 12.061, 9.344], [8.166, 6.067, 1.801], [8.815, 4.812, 3.678]], "Sn": [[12.05, 0.394, 4.902], [2.332, 9.24, 8.554], [2.912, 13.828, 2.72], [9.845, 0.708, 9.208], [11.328, 5.746, 14.427], [9.85, 11.02, 13.566], [12.559, 6.744, 9.506], [13.617, 11.651, 12.87], [9.231, 8.421, 2.128], [2.529, 7.39, 4.092], [4.157, 13.222, 12.9], [5.191, 4.187, 9.004], [0.879, 12.904, 9.696], [4.403, 2.587, 13.517], [13.23, 2.773, 7.956]]}}, "structure_relaxed_by_dft": {"cubic_cell_side_angstrom": 14.491, "positions_angstrom": {"Ge": [[3.359, 10.657, 1.039], [4.918, 7.367, 6.82], [4.49, 6.005, 11.424], [12.054, 2.186, 0.554], [6.725, 9.361, 13.999], [3.958, 3.053, 2.526], [10.892, 3.535, 11.782], [11.898, 12.887, 1.565], [12.148, 6.038, 5.986], [6.446, 0.863, 8.12], [10.322, 3.21, 2.876], [13.847, 7.988, 12.232]], "Se": [[13.846, 7.162, 14.429], [7.258, 14.277, 6.171], [7.221, 7.201, 13.148], [6.044, 7.802, 11.076], [11.392, 12.147, 11.798], [6.919, 10.734, 7.105], [1.101, 0.079, 7.698], [11.676, 12.579, 3.926], [10.403, 5.805, 11.971], [11.459, 3.784, 9.361], [0.822, 9.885, 12.174], [5.152, 4.389, 1.046], [6.579, 13.682, 13.717], [6.343, 1.338, 0.19], [6.557, 14.08, 10.111], [13.408, 11.195, 0.894], [10.664, 8.793, 14.328], [2.105, 10.592, 6.496], [2.674, 6.7, 6.283], [10.088, 1.853, 4.767], [0.734, 13.264, 3.78], [1.217, 5.515, 2.828], [10.294, 10.311, 7.893], [9.629, 12.767, 0.953], [8.024, 2.615, 8.283], [5.051, 7.107, 3.259], [4.629, 11.78, 2.681], [9.017, 10.873, 5.985], [0.238, 13.91, 11.938], [3.78, 0.529, 4.839], [9.702, 2.23, 0.795], [13.447, 4.004, 5.776], [1.614, 9.904, 4.207], [8.886, 8.787, 8.917], [9.308, 1.909, 12.073], [0.082, 6.135, 10.931], [4.656, 8.857, 8.632], [14.385, 11.485, 6.757], [0.892, 2.081, 8.925], [7.583, 10.889, 12.364], [1.667, 9.079, 1.44], [8.694, 13.224, 9.652], [13.144, 7.507, 7.514], [4.047, 11.279, 11.233], [6.03, 4.12, 11.557], [9.777, 5.825, 6.452], [0.131, 1.056, 4.19], [7.291, 9.943, 1.746], [13.238, 0.162, 0.669], [9.618, 6.485, 8.697], [6.399, 5.529, 7.1], [5.79, 12.49, 5.946], [13.926, 10.961, 8.994], [2.657, 1.513, 1.194], [5.79, 8.603, 4.955], [11.906, 8.75, 11.056], [5.463, 1.894, 3.955], [11.964, 0.194, 7.386], [2.233, 4.023, 12.99], [12.914, 3.362, 13.122], [4.316, 1.897, 8.013], [2.445, 4.002, 4.117], [3.218, 5.383, 9.539], [3.045, 6.18, 13.308], [4.384, 9.491, 13.722], [12.635, 3.657, 2.367], [3.55, 0.9, 11.702], [12.387, 7.068, 3.804], [2.267, 12.579, 0.074], [10.639, 8.656, 4.128], [3.457, 12.522, 9.317], [8.277, 5.985, 1.538], [8.756, 4.871, 3.543]], "Sn": [[12.213, 0.416, 4.813], [1.937, 8.378, 8.335], [3.006, 13.835, 2.639], [9.916, 1.081, 9.579], [11.656, 5.692, 14.48], [9.839, 11.096, 13.516], [12.251, 6.495, 9.794], [13.673, 11.751, 12.884], [9.286, 8.346, 1.946], [2.564, 7.594, 3.618], [4.188, 13.261, 12.876], [5.373, 4.025, 8.932], [0.962, 12.93, 9.694], [4.432, 2.632, 13.491], [13.107, 2.472, 7.833]]}}, "run_times": ["melt and quench on a learned NEP in LAMMPS, and an anneal on PET-MAD-S 1.6, 6 runs (100 atoms): 1,253 to 1,322 s each on 4 vCPUs (AMD EPYC).", "r²SCAN+rVV10 relaxation in VASP, 6 runs (100 atoms): 561 to 1,603 s each on 16 vCPUs (AMD EPYC, Intel Xeon).", "r²SCAN response to a field in VASP, 4 runs (100 atoms): 1,561 to 3,301 s each on 16 vCPUs (AMD EPYC).", "r²SCAN+rVV10 force constants in VASP, 4 runs (100 atoms): 456 to 831 s each on 16 vCPUs (AMD EPYC).", "r²SCAN+rVV10 elastic constants in VASP, 6 runs (100 atoms): 679 to 1,385 s each on 16 vCPUs (AMD EPYC).", "HSE06 levels in VASP, 4 runs (100 atoms): 167 to 282 s each on 16 vCPUs (AMD EPYC).", "r²SCAN optical spectrum in VASP, 4 runs (100 atoms): 372 to 634 s each on 16 vCPUs (AMD EPYC)."]}